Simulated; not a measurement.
{"formula": "K3NaZn2F8", "space_group": "P-3m1", "property": "spin–orbit splittings at the band edges", "method": {"name": "r²SCAN with spin–orbit coupling", "program": "dft", "known_error": "In our tests on 11 semiconductors with no atom heavier than tellurium, r²SCAN's split-off energies were typically 5% under the measured ones (in Carrier and Wei, arXiv:cond-mat/0403409), while its gaps are usually too narrow, and its spin splittings have had only one test against measurement (Sakano et al., arXiv:1205.3005)."}, "notes": ["The bands, and so the gap, were made self-consistent with spin–orbit coupling, with no atom moved.", "The crystal has an inversion, which with time reversal keeps every level twofold, so no band's spins are split.", "The remaining notes are on the crystal's structure and ground state.", "The gap of a halide in r²SCAN is typically 25 to 35% too narrow, by our tests."], "values": {"r²SCAN_gap_without_the_coupling_eV": 5.5, "r²SCAN_gap_with_the_coupling_eV": 5.48, "valence_top_at": "A", "conduction_bottom_at": "Γ", "valence_spin_splitting_meV": 0, "valence_spin_splitting_coefficient_α_eV_Å": 0, "conduction_spin_splitting_meV": 0, "conduction_spin_splitting_coefficient_α_eV_Å": 0}, "structure": {"cell": {"a": 5.879, "c": 7.525}, "sites": [["K", "1a", 0, 0, 0], ["K", "2d", "1/3", "2/3", 0.377], ["Na", "1b", 0, 0, 0.5], ["Zn", "2d", "1/3", "2/3", 0.8054], ["F", "2d", "1/3", "2/3", 0.0501], ["F", "6i", 0.1684, 0.8316, 0.6862]], "relaxed_in": "r²SCAN", "starting_structure": "a calculated one from the Alexandria database"}, "ground_state": {"method": "r²SCAN", "program": "dft", "energy_above_hull_meV_per_atom": 87, "magnetic_order": "none"}, "notes_on_the_results": {"notes": ["Without the coupling, neither edge is a threefold level that lies clear of the other bands, so no split-off energy is given."]}, "run_times": {"this_property": ["r²SCAN+SOC single point with band energies (14 atoms, 48 k-points, with a search for the band edges over many further k-points): 10 s on 16 vCPUs (Intel Xeon)."]}}